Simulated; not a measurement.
{"formula": "FeTaO4", "space_group": "Pnc2", "property": "band gap and magnetic moments under pressure", "method": {"name": "r²SCAN+U (U = 2.5 eV on Fe), from cells of slightly less and more volume with the shape and atoms relaxed, at 0 K", "program": "dft", "known_error": "In our tests of r²SCAN on nine mostly stiff crystals without moments, the gap's dE/d ln V was on average 1.0 eV from the measured one and its dE/dP 7 meV per GPa, though a soft crystal's error per GPa can be many times that, and those tests say nothing of a magnet's slopes."}, "notes": ["The slopes leave out spin–orbit coupling, which can change them.", "The remaining notes are on the crystal's structure and ground state.", "In our tests on oxides, the gap in r²SCAN with a U missed measured ones by 0.5 eV on average, and was about as often too wide as too narrow.", "r²SCAN+U can choose the wrong magnetic order, or give one to a crystal that really has none."], "caution": "Some of these results are doubtful; see the notes after them.", "values": {"gap_slope_with_pressure_meV_per_GPa": null, "gap_slope_with_log_volume_eV": null, "least_direct_gap_slope_with_log_volume_eV": null, "log_moment_slope_with_log_volume": 0.07, "hydrostatic_bulk_modulus_GPa": 207}, "structure": {"cell": {"a": 5.005, "b": 4.666, "c": 5.624}, "sites": [["Fe", "2a", 0, 0, 0], ["Ta", "2b", 0.5, 0, 0.3474], ["O", "4c", 0.1775, 0.2245, 0.2809], ["O", "4c", 0.3361, 0.7297, 0.5546]], "relaxed_in": "r²SCAN+U (U = 2.5 eV on Fe)", "starting_structure": "a calculated one from the Alexandria database"}, "ground_state": {"method": "r²SCAN+U", "program": "dft", "energy_above_hull_meV_per_atom": 13, "band_gap_eV": 2.72, "band_gap_with_spin_orbit_eV": 2.72, "magnetic_order": "antiferromagnetic"}, "notes_on_the_results": {"notes": ["With 2% less and more volume (steps of 0.02 in ln V), and the shape and atoms relaxed, in the same magnetic order, the pressure changes by +4.29 and −3.98 GPa, which is a bulk modulus of 207 GPa. Each 1% of volume changes a by 0.35%, b by 0.27% and c by 0.38%.", "The r²SCAN+U gap changes by +18 meV when squeezed and by −27 meV when stretched. Those make no single slope. The squeezed side alone gives a dE/d ln V of −0.89 eV and the stretched side −1.34, and neither counts as a result.", "The least direct gap changes by +17 meV when squeezed and by −25 meV when stretched. Those make no single slope. The squeezed side alone gives a dE/d ln V of −0.83 eV and the stretched side −1.26, and neither counts as a result.", "The integral of the spin density's size, which is 0.78 μB per atom, changes by −0.14% when squeezed and by +0.13% when stretched, so d ln m/d ln V is 0.07.", "The remaining notes are on the crystal's structure and ground state.", "The crystal lies 13 meV per atom above another structure of this formula, one from the Materials Project in space group P2/c."]}, "run_times": {"this_property": ["r²SCAN+U relaxation in a fixed cell, 6 runs (12 atoms, 300 k-points, spin-polarised): from 25 s (2 steps) to 53 s (5 steps) on 16 vCPUs (Intel Xeon), summing to 3.8 min.", "r²SCAN+U single point with band energies, 3 runs (12 atoms, 300 k-points, bands at 101 k-points, spin-polarised): 29 to 75 s each on 16 vCPUs (Intel Xeon), summing to 2.2 min.", "Together these used 96 vCPU-minutes."]}}